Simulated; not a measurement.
{"material": "amorphous La₆₄Al₂₇Zr₉ oxide", "family": "amorphous high-κ oxides", "design": {"base": "La", "second": "Zr", "second_percent": 9, "third": "Al", "third_percent": 27, "fourth": null, "fourth_percent": 0, "nitrogen": 0}, "nominal_atomic_percent": {"Al": 10.61, "La": 25.15, "O": 60.71, "Zr": 3.54}, "method": "One cell of this glass, which learned potentials quenched from the melt and DFT then relaxed. One cell's values scatter about the glass's. Springs kept the hot anions from pairing. So fast a quench leaves more disorder than a real glass has, and the composition may really crystallise or unmix. VASP then calculated the cells in r²SCAN+rVV10 at one k-point, without spin. A cell counts as relaxed if no force is over 0.15 eV/Å. A learned potential proposes how the ions follow a strain or a field, and directions in which it slides are pinned. That can leave one cell's modulus a fifth too high. The moduli are Voigt's averages, an upper bound. Neighbours are counted within 1.32 times the cation's usual distance to its three nearest anions, and their means are over the cations. The mean bond length averages each kind of bond's median. The formation energy is from the elements' crystals and molecules, whose runs had their own cutoff and k-meshes, with no correction. The electrons' responses are plain r²SCAN's. The spectrum is of independent electrons on a finer mesh, with the empty bands raised by HSE06's shift. Tauc's line is fitted where α is 30,000 to 200,000 per cm, and no gap is given where it ends well below the cells' lowest transitions. The index is at 633 nm, from ε∞ in a finite field, with that spectrum's dispersion.", "check_against_measurements": {"summary": "Against measurements on dense films and bulk glasses of oxides and oxynitrides, this method's mean error, and its root-mean-square error in a change, were: density 1% low and 5% (45 cases); Young's modulus 18% low and 21% (29 cases); index 1% high and 3% (34 cases); dielectric constant κ 3% low and 37% (76 cases); Tauc gap 13% low and 23% (31 cases, and 1 with no value). Over amorphous materials of all sorts, they were 1% high and 2% for 50 bond lengths, and 1% high and 13% for 53 coordination numbers. No formation energy or thermal conductivity was compared.", "properties": {"density": {"bar": "met", "least_change_taken_as_resolved": "12%"}, "Young's modulus": {"bar": "missed, with an error in a change of 21% (23% among films), against a bar of 11% and 64% for predicting no change", "least_change_taken_as_resolved": "26%"}, "refractive index": {"bar": "missed, with an error in a change of 4.1% among films, against a bar of 3.5% and 19% for predicting no change", "least_change_taken_as_resolved": "7%"}, "dielectric constant κ": {"bar": "missed, with an error in a change of 37% (45% among films), against a bar of 15% and 90% for predicting no change", "least_change_taken_as_resolved": "57%"}, "Tauc gap": {"bar": "missed, with an error in a change of 23%, against a bar of 9% and 39% for predicting no change", "least_change_taken_as_resolved": "26%"}, "mean bond length": {"bar": "missed, with an error in a change of 2.7% among films, against a bar of 2% and 22% for predicting no change", "least_change_taken_as_resolved": "4%"}, "mean coordination number": {"bar": "missed, with an error in a change of 13% (15% among films), against a bar of 10% and 69% for predicting no change", "least_change_taken_as_resolved": "17%"}}}, "known_limit": "In the comparison with measurements, five of nine films with much La or Zr had a calculated κ of 1.6 to 1.8 times the measured one, though two of LaLuO₃ had a third too little. So a rise in κ that comes from adding either may not be real.", "atoms_in_the_cell": {"Al": 10, "La": 24, "O": 59, "Zr": 4}, "density_g_per_cm3": 5.487, "youngs_modulus_gpa": 80.154, "mean_coordination": 5.763, "mean_bond_length_angstrom": 2.309, "formation_energy_ev_per_atom": -3.577, "bulk_modulus_gpa": 84.005, "shear_modulus_gpa": 29.886, "failures": [], "structure_from_the_learned_potential": {"cubic_cell_side_angstrom": 11.432, "positions_angstrom": {"Al": [[3.265, 10.174, 10.35], [3.164, 0.674, 6.908], [10.422, 2.117, 6.915], [6.274, 6.455, 7.684], [3.725, 2.598, 9.582], [5.971, 9.44, 3.499], [6.432, 3.218, 3.334], [5.332, 6.777, 4.827], [2.651, 5.957, 2.904], [11.34, 7.792, 2.873]], "La": [[7.76, 4.473, 5.921], [9.366, 4.81, 1.361], [1.149, 7.059, 6.728], [9.259, 9.178, 8.423], [6.71, 3.464, 9.832], [8.637, 9.278, 1.418], [5.134, 9.107, 7.313], [9.06, 1.573, 3.363], [11.066, 10.665, 5.498], [0.374, 7.783, 10.572], [8.835, 7.695, 4.938], [3.822, 3.996, 6.434], [4.77, 1.188, 1.494], [11.33, 4.802, 4.331], [2.968, 9.864, 4.634], [0.623, 0.561, 9.075], [5.846, 5.922, 1.878], [1.166, 3.289, 0.779], [1.627, 2.094, 4.023], [7.611, 6.775, 10.259], [0.798, 10.975, 1.419], [6.334, 10.897, 10.195], [10.629, 4.755, 9.189], [3.606, 5.855, 10.084]], "O": [[10.004, 0.381, 7.398], [8.706, 4.568, 10.514], [1.956, 4.353, 2.821], [4.234, 10.391, 8.961], [8.101, 3.752, 3.574], [2.69, 3.599, 10.581], [5.722, 3.255, 4.957], [7.479, 11.321, 0.684], [7.9, 9.08, 10.52], [5.241, 8.539, 4.853], [9.911, 11.43, 1.69], [5.753, 5.39, 11.026], [8.826, 2.802, 7.139], [5.462, 3.617, 1.979], [5.534, 8.438, 2.071], [10.597, 9.028, 3.877], [4.135, 6.048, 3.818], [6.509, 1.477, 3.227], [4.491, 3.994, 8.715], [7.216, 5.103, 8.199], [7.976, 6.773, 1.084], [2.879, 8.4, 6.411], [10.182, 6.447, 3.073], [5.199, 5.994, 6.392], [2.957, 1.65, 8.329], [3.34, 6.534, 1.293], [2.468, 1.48, 1.923], [1.96, 11.204, 10.773], [11.048, 9.834, 9.719], [4.428, 10.373, 0.286], [11.207, 8.56, 1.279], [7.701, 9.404, 3.542], [9.905, 7.057, 9.375], [11.091, 1.499, 11.094], [6.065, 1.779, 7.189], [0.005, 2.742, 8.156], [1.104, 11.323, 3.802], [1.402, 6.326, 8.899], [10.909, 3.102, 2.656], [8.513, 2.547, 1.118], [4.996, 1.799, 10.554], [9.804, 5.619, 5.868], [4.97, 10.917, 3.6], [8.024, 1.266, 9.659], [10.655, 8.633, 6.604], [5.32, 7.221, 8.932], [11.337, 5.148, 11.402], [4.473, 11.094, 6.232], [1.734, 4.867, 5.877], [3.442, 1.821, 5.5], [7.385, 7.686, 7.075], [10.872, 1.99, 5.227], [1.643, 11.255, 6.642], [7.203, 10.498, 7.987], [1.348, 6.996, 3.553], [7.681, 0.588, 5.436], [2.464, 9.414, 2.339], [2.86, 8.459, 10.723], [6.911, 6.297, 4.232]], "Zr": [[9.103, 1.097, 0.054], [3.733, 8.602, 1.191], [5.708, 1.069, 5.166], [7.838, 0.932, 7.476]]}}, "structure_relaxed_by_dft": {"cubic_cell_side_angstrom": 11.413, "positions_angstrom": {"Al": [[3.252, 10.171, 10.331], [3.183, 0.65, 6.919], [10.407, 2.123, 6.904], [6.243, 6.439, 7.677], [3.727, 2.585, 9.572], [5.955, 9.424, 3.497], [6.438, 3.222, 3.336], [5.31, 6.753, 4.825], [2.646, 5.935, 2.886], [11.32, 7.774, 2.858]], "La": [[7.75, 4.459, 5.932], [9.352, 4.8, 1.344], [1.127, 7.032, 6.721], [9.247, 9.168, 8.409], [6.709, 3.445, 9.825], [8.607, 9.258, 1.422], [5.113, 9.075, 7.296], [9.058, 1.569, 3.357], [11.041, 10.657, 5.48], [0.377, 7.764, 10.555], [8.826, 7.671, 4.928], [3.805, 3.976, 6.445], [4.787, 1.19, 1.492], [11.294, 4.782, 4.308], [2.961, 9.863, 4.614], [0.633, 0.571, 9.062], [5.843, 5.911, 1.88], [1.161, 3.267, 0.779], [1.65, 2.099, 4.031], [7.612, 6.76, 10.231], [0.793, 10.946, 1.426], [6.316, 10.871, 10.169], [10.625, 4.732, 9.159], [3.609, 5.835, 10.081]], "O": [[9.995, 0.392, 7.391], [8.705, 4.56, 10.477], [1.945, 4.334, 2.814], [4.185, 10.39, 8.917], [8.111, 3.749, 3.581], [2.698, 3.581, 10.578], [5.717, 3.26, 4.951], [7.44, 11.309, 0.698], [7.89, 9.07, 10.504], [5.214, 8.519, 4.844], [9.895, 0.01, 1.689], [5.762, 5.377, 11.015], [8.823, 2.818, 7.173], [5.467, 3.615, 1.98], [5.527, 8.425, 2.071], [10.584, 9.02, 3.851], [4.126, 6.032, 3.799], [6.505, 1.482, 3.23], [4.488, 3.982, 8.711], [7.187, 5.09, 8.186], [7.973, 6.768, 1.081], [2.836, 8.395, 6.376], [10.153, 6.438, 3.079], [5.15, 5.995, 6.397], [2.951, 1.649, 8.32], [3.336, 6.509, 1.273], [2.474, 1.478, 1.936], [1.97, 11.223, 10.775], [11.034, 9.826, 9.706], [4.429, 10.342, 0.272], [11.17, 8.534, 1.263], [7.685, 9.388, 3.553], [9.901, 7.047, 9.332], [11.048, 1.542, 11.05], [6.063, 1.799, 7.182], [0.034, 2.744, 8.127], [1.085, 11.319, 3.788], [1.424, 6.294, 8.88], [10.881, 3.091, 2.63], [8.453, 2.557, 1.096], [5.003, 1.783, 10.538], [9.813, 5.607, 5.885], [4.964, 10.903, 3.586], [7.999, 1.253, 9.645], [10.611, 8.621, 6.572], [5.312, 7.221, 8.933], [11.326, 5.154, 11.391], [4.487, 11.065, 6.219], [1.731, 4.833, 5.852], [3.464, 1.797, 5.501], [7.361, 7.657, 7.053], [10.832, 2.006, 5.207], [1.645, 11.247, 6.629], [7.186, 10.479, 7.964], [1.343, 6.97, 3.532], [7.694, 0.603, 5.427], [2.449, 9.378, 2.332], [2.821, 8.463, 10.705], [6.893, 6.27, 4.237]], "Zr": [[9.072, 1.094, 0.055], [3.728, 8.576, 1.178], [5.702, 1.076, 5.16], [7.825, 0.932, 7.464]]}}, "run_times": ["melt and quench on the learned potential PET-MAD-S 1.6 (with VASP's single points, to correct its pressure), 6 runs (97 to 102 atoms): 6,599 to 7,079 s each on 4 vCPUs (AMD EPYC).", "r²SCAN+rVV10 relaxation in VASP, 6 runs (97 to 102 atoms): 670 to 790 s each on 16 vCPUs (AMD EPYC).", "r²SCAN response to a field in VASP, 4 runs (97 to 102 atoms): 2,061 to 4,065 s each on 16 vCPUs (AMD EPYC, Intel Xeon).", "r²SCAN+rVV10 force constants in VASP, 4 runs (97 to 102 atoms): 757 to 1,688 s each on 16 vCPUs (AMD EPYC, Intel Xeon).", "r²SCAN+rVV10 elastic constants in VASP, 6 runs (97 to 102 atoms): 1,717 to 3,585 s each on 16 vCPUs (AMD EPYC).", "HSE06 levels in VASP, 4 runs (97 to 102 atoms): 372 to 579 s each on 16 vCPUs (AMD EPYC, Intel Xeon).", "r²SCAN optical spectrum in VASP, 4 runs (97 to 102 atoms): 1,369 to 2,041 s each on 16 vCPUs (AMD EPYC)."]}